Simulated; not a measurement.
{"formula": "MgPt2", "space_group": "Pnma", "property": "optical response and colour of a metal", "method": {"name": "r²SCAN", "program": "dft", "known_error": "In our tests on 21 metals, its reflectance near 633 nm missed the measured one by 4 percentage points in the median, but by 19 to 28 in copper, TiN and AuAl₂, and in an earlier test by 38 in VN."}, "notes": ["The spectrum is that of independent particles, without local fields or spin–orbit coupling. The free electrons' damping isn't calculated, but taken as 0.1 eV. The transitions between bands are smeared by 0.1 eV, and their lifetimes, which would smooth peaks and dips, are left out.", "A reflectance is a flat surface's at normal incidence, and the colour is that of its mirror reflection in daylight. They and ε are means over polarisations. The film is free-standing and has that mean ε, and the sunlight is AM1.5G. The sphere is far smaller than the wavelength, and a value for a range is a mean over photon energy.", "The lowest plasmon is taken as the first energy at which ε₁ rises through zero with an ε₂ under 2, or under 5 if that zero is sharp."], "structure": {"cell": {"a": 5.54, "b": 3.985, "c": 8.35}, "sites": [["Mg", "4c", 0.14, 0.25, 0.0942], ["Pt", "4c", 0.1118, 0.25, 0.7587], ["Pt", "4c", 0.1285, 0.25, 0.4207]], "relaxed_in": "r²SCAN", "starting_structure": "a calculated one from the Alexandria database"}, "values": {"unscreened_plasma_energy_of_free_electrons_eV": 3.71, "least_unscreened_plasma_energy_over_polarisations_eV": 3.55, "polarisation_of_plasmon_and_onset": "along a", "lowest_plasmon_eV": null, "interband_onset_eV": null, "reflectance_percent": {"450 nm": 58, "550 nm": 63, "633 nm": 67, "650 nm": 67}, "permittivity_at_633_nm": {"ε1": -12, "ε2": 25}, "interband_ε2": {"0.5 eV": 80, "0.75 eV": 68, "1 eV": 50, "1.25 eV": 43, "1.5 eV": 42, "2 eV": 23, "3 eV": 12, "5 eV": 5.4}, "plasmonic_quality_−ε1/ε2_at_633_nm": 0.47, "colour_CIELAB": {"L*": 84, "a*": 0, "b*": 5, "C*": 5}, "sunlight_absorbed_by_an_opaque_piece_percent": 35, "daylight_through_a_10_nm_film_percent": 20, "width_of_hyperbolic_range_eV": 0.0, "absorption_of_a_small_sphere_in_water_um2_per_um3": {"400 to 700 nm": 15, "700 to 1350 nm": 3.5}, "mean_interband_ε2_from_800_to_2500_nm": 55}, "ground_state": {"method": "r²SCAN", "program": "dft", "energy_above_hull_meV_per_atom": 18, "magnetic_order": "none"}, "notes_on_the_results": {"notes": ["The free electrons' plasma energy is 3.71 eV (4.0 along a, 3.6 along b and 3.6 along c). The plasmon is given for light polarised along a, where the crystal conducts best. That polarisation's ε₁ first rises through zero at 1.24 eV, but with an ε₂ of 34 that is too damped to count as a plasmon. That polarisation has no plasmon up to 24 eV.", "For light polarised along a, the ε₂ of the transitions between bands is already over 1 at 0.3 eV, the lowest energy that is looked at, so no onset is given.", "At 633 nm, depending on the polarisation, it reflects 62% along a, 69% along b and 69% along c, a contrast of 7 points.", "The absorption of a small sphere of it in water has no strong, clear peak between 0.5 and 5 eV, but rises to 80 μm² per μm³ by 5 eV. The sphere's plasmon needs ε₁ near −3.5 and a small ε₂.", "From 0.37 eV to 1.09 eV, ε₁ is negative for one polarisation and positive for another, and that is the widest of several such stretches. But to count as hyperbolic it has to be larger in size than ε₂ in both, and no such range is 0.05 eV wide. Within that stretch it comes nearest at 0.50 eV, where ε is −19 + 90i along a, 1.6 + 88i along b and 19 + 93i along c.", "The remaining notes are on the crystal's structure and ground state.", "Another structure of this formula, one from Alexandria in space group I4_1/amd, lies 18 meV per atom below the crystal."]}, "run_times": {"this_property": ["r²SCAN single point with independent-particle optics (12 atoms, 320 k-points, 160-point k-mesh for the optics, 189 bands, k·p interpolation between the k-points): 4.0 min on 4 vCPUs (Intel Xeon)."]}}